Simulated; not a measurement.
{"formula": "RuNb3S6", "space_group": "P6_322", "property": "magnetic moments under pressure", "method": {"name": "r²SCAN, from cells of slightly less and more volume with the shape and atoms relaxed, at 0 K", "program": "dft", "known_error": "In our tests of r²SCAN on three strongly magnetic metals, the net moment's fall with pressure was within 12% of the measured one in two of them, but three times too small in YFe₂, and in 29 crystals whose d ln m/d ln V was 1 or more, another meta-GGA found no magnetic order in half, and typically differed by a factor of two in the rest."}, "caution": "The crystal's structure or ground state is in some doubt; see the notes after the results.", "structure": {"cell": {"a": 5.789, "c": 11.918}, "sites": [["Ru", "2c", "1/3", "2/3", 0.25], ["Nb", "2a", 0, 0, 0], ["Nb", "4f", "1/3", "2/3", 0.5029], ["S", "12i", 0.002, 0.3342, 0.3688]], "relaxed_in": "r²SCAN", "starting_structure": "a calculated one from the Open Quantum Materials Database"}, "values": {"log_moment_slope_with_log_volume": 4.02, "hydrostatic_bulk_modulus_GPa": 112}, "ground_state": {"method": "r²SCAN", "program": "dft", "energy_above_hull_meV_per_atom": 0, "magnetic_order": "antiferromagnetic"}, "notes_on_the_results": {"notes": ["With 2% less and more volume (steps of 0.02 in ln V), and the shape and atoms relaxed, in the same magnetic order, the pressure changes by +2.35 and −2.15 GPa, which is a bulk modulus of 112 GPa. Each 1% of volume changes a by 0.30% and c by 0.40%.", "The integral of the spin density's size, which is 0.06 μB per atom, changes by −9.27% when squeezed and by +6.82% when stretched, so d ln m/d ln V is 4.02.", "The remaining notes are on the crystal's structure and ground state.", "Only some starts reach its moments, and DFT often gives such a metal moments that the real one lacks, so this one's may not be real."]}, "run_times": {"this_property": ["r²SCAN relaxation in a fixed cell, 5 runs (20 atoms, 405 k-points, spin-polarised): from 89 s (2 steps) to 6.1 min (4 steps) on 16 vCPUs (Intel Xeon), summing to 17 min."]}}